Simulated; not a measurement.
{"formula": "C11H16Cl2HgN4", "space_group": "P-1", "property": "spin–orbit splittings at the band edges", "method": {"name": "r²SCAN with spin–orbit coupling", "program": "dft", "known_error": "In our tests on 11 semiconductors with no atom heavier than tellurium, r²SCAN's split-off energies were typically 5% under the measured ones (in Carrier and Wei, arXiv:cond-mat/0403409), while its gaps are usually too narrow, and its spin splittings have had only one test against measurement (Sakano et al., arXiv:1205.3005)."}, "notes": ["The bands, and so the gap, were made self-consistent with spin–orbit coupling, with no atom moved.", "The crystal has an inversion, which with time reversal keeps every level twofold, so no band's spins are split.", "Coordinates of k are in the reciprocal axes of the conventional cell.", "The remaining notes are on the crystal's structure and ground state.", "In a crystal of molecules, the gap in r²SCAN+rVV10 was typically 35 to 45% narrower than by G₀W₀ in our tests."], "structure": {"cell": {"a": 7.539, "b": 9.053, "c": 11.458, "alpha": 67.98, "beta": 71.86, "gamma": 81.11}, "sites": [["N", "2i", 0.0762, 0.4556, 0.2281], ["N", "2i", 0.0817, 0.5975, 0.1279], ["N", "2i", 0.2433, 0.5499, 0.6424], ["N", "2i", 0.3143, 0.4086, 0.7115], ["H", "2i", 0.0187, 0.6729, 0.5737], ["H", "2i", 0.027, 0.4615, 0.617], ["H", "2i", 0.0787, 0.1148, 0.3191], ["H", "2i", 0.1115, 0.7733, 0.8733], ["H", "2i", 0.265, 0.1727, 0.3536], ["H", "2i", 0.3087, 0.6581, 0.8144], ["H", "2i", 0.2399, 0.8396, 0.4425], ["H", "2i", 0.3068, 0.1088, 0.2182], ["H", "2i", 0.2804, 0.9016, 0.5605], ["H", "2i", 0.2487, 0.7075, 0.3068], ["H", "2i", 0.3618, 0.3591, -0.0114], ["H", "2i", 0.331, 0.7897, 0.89], ["H", "2i", 0.3679, 0.6806, 0.1581], ["H", "2i", 0.3281, 0.3594, 0.4307], ["H", "2i", 0.4694, 0.8791, 0.4298], ["H", "2i", 0.4513, 0.8147, 0.2047], ["Hg", "2i", 0.1047, 0.1821, 0.8394], ["C", "2i", 0.0495, 0.5593, 0.6442], ["C", "2i", 0.1875, 0.3418, 0.1862], ["C", "2i", 0.2103, 0.1761, 0.2747], ["C", "2i", 0.1973, 0.5741, 0.021], ["C", "2i", 0.2391, 0.7057, 0.8922], ["C", "2i", 0.2671, 0.4151, 0.0536], ["C", "2i", 0.338, 0.8289, 0.4983], ["C", "2i", 0.3754, 0.6614, 0.5776], ["C", "2i", 0.3878, 0.6998, 0.2417], ["C", "2i", 0.462, 0.413, 0.3922], ["C", "2i", 0.4932, 0.4304, 0.692], ["Cl", "2i", 0.1022, 0.1469, 0.6358], ["Cl", "2i", 0.2305, 0.0186, 0.02]], "relaxed_in": "r²SCAN+rVV10", "starting_structure": "a measured one from the Crystallography Open Database"}, "values": {"r²SCAN_gap_without_the_coupling_eV": 3.83, "r²SCAN_gap_with_the_coupling_eV": 3.84, "valence_top_at": "zone-boundary point k = (0.5, 0, 0.5)", "conduction_bottom_at": "Γ", "valence_spin_splitting_meV": 0, "valence_spin_splitting_coefficient_α_eV_Å": 0, "conduction_spin_splitting_meV": 0, "conduction_spin_splitting_coefficient_α_eV_Å": 0}, "ground_state": {"method": "r²SCAN+rVV10", "program": "dft", "energy_above_hull_meV_per_atom": 217, "magnetic_order": "none"}, "notes_on_the_results": {"notes": ["Without the coupling, neither edge is a threefold level that lies clear of the other bands, so no split-off energy is given.", "The remaining notes are on the crystal's structure and ground state.", "Its volume ends 6% smaller than in the measured structure from which it began. The calculation leaves out thermal and zero-point expansion."]}, "run_times": {"this_property": ["r²SCAN single point, 2 runs (68 atoms): 9 s (18 k-points) and 33 s (60 k-points) on 16 vCPUs.", "r²SCAN single point with band energies, 2 runs (68 atoms, 18 k-points): 13 s (bands at 29 k-points) and 26 s (bands at 77 k-points) on 16 vCPUs (AMD EPYC).", "r²SCAN+SOC single point with band energies (68 atoms, 18 k-points, with a search for the band edges over many further k-points): 87 s on 16 vCPUs (Intel Xeon).", "Together these used 45 vCPU-minutes."]}}